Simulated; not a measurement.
{"formula": "CuGaTeS", "space_group": "I2_12_12_1", "property": "phonon spectrum", "method": {"name": "harmonic phonons by finite displacements in r²SCAN", "program": "The DFT code for the forces and phonopy 4.13 for the dynamical matrices, with our own scripts for the force constants, their interpolation and the sums", "known_error": "In our tests of r²SCAN on insulators without moments, the highest optical frequency at Γ, without any longitudinal shift, was typically 1.3% from the measured one (91 crystals) and the entropy at 298 K 1.2% (62), with nine in ten within about 6 and 4%, but one soft polar mode was 30% too low. Those tests had phonopy's usual interpolation, and not this one, which hasn't been tested against measurement. It's least sure for the softest sound waves, which it can make too stiff or too soft, and so for the displacements, above all in layers, chains or molecules."}, "notes": ["The force constants are from frozen waves at 5 distinct wavevectors, on a superlattice that is at least 11 Å across.", "The LO–TO splitting is from Born charges and ε∞ found by perturbation theory with r²SCAN.", "The optical frequencies at Γ are without the shift of the longitudinal modes.", "The sums over the modes are given whether or not the crystal survives to each temperature, and leave out anharmonicity and thermal expansion.", "An instability between the calculated wavevectors could be missed, as could a weak one to a uniform strain.", "The Debye temperature is that of a Debye spectrum with the same mean frequency, and can lie far from the usual one, which rests on the sound waves.", "Wavevectors q are in the reciprocal axes of the conventional cell.", "The values leave out spin–orbit coupling.", "The remaining notes are on the crystal's structure and ground state.", "r²SCAN puts Cu's and Ag's filled d levels too high, so such a compound's gap is typically 0.6 to 1.1 eV too narrow, and can close."], "values": {"has_imaginary_modes": false, "highest_frequency_cm-1": 321, "optical_frequencies_at_gamma_cm-1": [60, 70, 82, 86, 89, 103, 142, 152, 154, 163, 163, 190, 203, 220, 228, 244, 259, 286, 289, 297, 302], "highest_longitudinal_frequency_at_gamma_cm-1": 321, "frequencies_at_zone_boundary_cm-1": {"q = (1/2, 1/2, 0)": [46, 50, 53, 60, 62, 70, 84, 88, 134, 135, 143, 150, 163, 164, 196, 196, 223, 230, 255, 257, 286, 292, 301, 307], "q = (0, 0, 1)": [49, 54, 66, 67, 70, 70, 80, 81, 105, 126, 141, 162, 163, 167, 184, 214, 214, 240, 246, 261, 284, 297, 297, 319], "q = (0, 1/2, 1/2)": [57, 57, 69, 70, 73, 84, 88, 95, 116, 126, 139, 148, 163, 164, 181, 202, 226, 227, 240, 268, 280, 293, 309, 311], "q = (1/2, 0, 1/2)": [57, 58, 65, 72, 78, 79, 92, 92, 118, 124, 145, 147, 160, 165, 186, 193, 220, 230, 256, 261, 282, 285, 310, 313]}, "dispersion_cm-1": {"(ζ, 0, 0)": {"ζ = 0": [0, 0, 0, 60, 71, 82, 86, 89, 103, 143, 152, 154, 163, 163, 190, 203, 220, 231, 254, 259, 286, 289, 302, 315], "ζ = 1/4*": [35, 39, 56, 65, 74, 78, 87, 89, 103, 141, 146, 153, 161, 164, 191, 197, 220, 232, 256, 258, 283, 287, 306, 315], "ζ = 1/2*": [58, 60, 64, 64, 80, 88, 88, 89, 117, 130, 136, 153, 159, 165, 186, 193, 221, 231, 255, 261, 279, 287, 309, 314], "ζ = 3/4*": [56, 58, 64, 69, 77, 78, 82, 85, 111, 129, 138, 160, 161, 166, 182, 204, 218, 234, 250, 264, 281, 293, 304, 315], "ζ = 1": [49, 54, 66, 67, 70, 70, 80, 81, 105, 126, 141, 162, 163, 167, 184, 214, 214, 240, 246, 261, 284, 297, 297, 319]}, "(0, ζ, 0)": {"ζ = 0": [0, 0, 0, 60, 70, 82, 86, 89, 103, 142, 152, 154, 163, 164, 190, 203, 227, 228, 244, 259, 289, 297, 302, 303], "ζ = 1/4*": [36, 39, 55, 64, 71, 80, 87, 89, 101, 142, 146, 153, 163, 164, 186, 202, 226, 229, 242, 264, 285, 293, 306, 306], "ζ = 1/2*": [58, 59, 63, 64, 83, 83, 84, 94, 111, 133, 138, 148, 164, 164, 180, 203, 222, 232, 240, 267, 280, 294, 308, 311], "ζ = 3/4*": [55, 60, 67, 70, 73, 78, 78, 85, 112, 130, 142, 152, 163, 167, 181, 210, 217, 237, 242, 264, 280, 298, 304, 314], "ζ = 1": [49, 54, 66, 67, 70, 70, 80, 81, 105, 126, 141, 162, 163, 167, 184, 214, 214, 240, 246, 261, 284, 297, 297, 319]}, "(0, 0, ζ)": {"ζ = 0": [0, 0, 0, 60, 70, 82, 86, 89, 103, 142, 152, 154, 163, 165, 197, 203, 220, 228, 244, 261, 286, 289, 297, 321], "ζ = 1/4*": [18, 19, 31, 60, 71, 81, 84, 88, 100, 142, 153, 154, 163, 165, 193, 206, 219, 230, 244, 261, 288, 289, 297, 321], "ζ = 1/2*": [34, 36, 59, 61, 70, 79, 80, 85, 93, 141, 148, 159, 162, 166, 188, 210, 216, 234, 245, 261, 287, 291, 297, 320], "ζ = 3/4*": [45, 49, 63, 69, 71, 74, 82, 84, 90, 137, 141, 161, 162, 167, 185, 213, 215, 238, 245, 261, 285, 295, 297, 319], "ζ = 1": [49, 54, 66, 67, 70, 70, 80, 81, 105, 126, 141, 162, 163, 167, 184, 214, 214, 240, 246, 261, 284, 297, 297, 319]}}, "density_of_states": {"bin_width_cm-1": 20, "percent_of_modes": [0, 1, 8, 15, 9, 2, 5, 9, 8, 6, 4, 7, 5, 4, 9, 8, 0]}, "mean_frequency_cm-1": 165, "mean_frequency_by_element_cm-1": {"Cu": 114, "Ga": 168, "Te": 125, "S": 253}, "debye_temperature_of_the_mean_frequency_K": 317, "widest_gap_cm-1": 12, "branch_groups": [{"branches": 14, "range_cm-1": [0, 167], "kinetic_energy_percent": {"Cu": 41, "Te": 33, "Ga": 21}}, {"branches": 6, "range_cm-1": [179, 268], "kinetic_energy_percent": {"Ga": 39, "S": 33, "Te": 23}}, {"branches": 4, "range_cm-1": [279, 321], "kinetic_energy_percent": {"S": 80, "Ga": 18}}], "zero_point_energy_meV_per_atom": 30.7, "vibrational_free_energy_meV_per_atom": {"50 K": 30, "100 K": 25, "200 K": 4, "298 K": -27, "600 K": -168, "1000 K": -413}, "vibrational_entropy_J_per_K_mol_atoms": {"50 K": 4.8, "100 K": 13.1, "200 K": 26.4, "298 K": 35.5, "600 K": 52.3, "1000 K": 64.9}, "isochoric_heat_capacity_J_per_K_mol_atoms": {"50 K": 8.3, "100 K": 15.9, "200 K": 21.7, "298 K": 23.4, "600 K": 24.5, "1000 K": 24.8}, "isochoric_specific_heat_at_298_K_J_per_g_K": 0.319, "mean_on_site_force_constant_N_per_m": {"Cu": 58, "Ga": 141, "Te": 147, "S": 130}, "rms_displacement_along_one_axis_at_298_K_Å": {"Cu": 0.127, "Ga": 0.1, "Te": 0.094, "S": 0.096}, "rms_displacement_along_one_axis_at_0_K_Å": {"Cu": 0.053, "Ga": 0.044, "Te": 0.038, "S": 0.051}, "rms_displacement_by_axis_at_298_K_Å": {"Cu": {"a": 0.134, "b": 0.123, "c": 0.124}, "Ga": {"a": 0.1, "b": 0.102, "c": 0.097}, "Te": {"a": 0.093, "b": 0.096, "c": 0.094}, "S": {"a": 0.096, "b": 0.096, "c": 0.096}}}, "structure": {"cell": {"a": 5.652, "b": 5.713, "c": 11.261}, "sites": [["Cu", "4c", 0, 0.25, 0.0992], ["Ga", "4c", 0, 0.25, 0.6142], ["Te", "4a", 0.2303, 0, 0.25], ["S", "4b", 0.25, 0.5079, 0]], "relaxed_in": "r²SCAN", "starting_structure": "a calculated one from the Open Quantum Materials Database"}, "ground_state": {"method": "r²SCAN", "program": "dft", "energy_above_hull_meV_per_atom": 66, "magnetic_order": "none"}, "notes_on_the_results": {"notes": ["For the interpolation, each force constant, apart from the dipoles' part, which is summed by Ewald's method, is shared among its pair's periodic images, with weights that fall as the seventh power of their distance, and the shares are then adjusted to meet Born and Huang's conditions of rotational invariance and zero stress. That leaves the modes at the superlattice's own wavevectors as they were calculated.", "The zone's boundary is listed only where a wave doubles the cell. The softest mode there has 61% of its kinetic energy on Te, 25% on Cu and 13% on Ga. Cu moves furthest.", "The dispersion's lines are in the reciprocal axes of the conventional cell, and run from Γ up to the wave that doubles the primitive cell. A point with * is interpolated, which is least sure for the lowest branches, and can make a real mode imaginary, or an imaginary one real. At ζ = 0 the longitudinal modes have their shift for that direction."]}, "run_times": {"this_property": ["r²SCAN single point (8 atoms, 288 k-points): 30 s on 4 vCPUs (AMD EPYC).", "r²SCAN single point, 58 runs: from 10 s (8 atoms, 288 k-points) to 38 s (16 atoms, 144 k-points) on 16 vCPUs, summing to 26 min.", "r²SCAN DFPT permittivity and Born charges with their ground state (8 atoms, 200 k-points, further k-points of its own for the field's response): 56 s on 16 vCPUs (AMD EPYC).", "phonopy, phonon spectrum and thermal properties from given force constants (8 atoms): 3 s on 4 vCPUs (Intel Xeon).", "phonopy, phonon spectrum and thermal properties from given force constants (8 atoms): 11 s on 1 vCPU (Intel Xeon).", "phonopy, phonon density of states from given force constants (8 atoms): 5 s on 1 vCPU (Intel Xeon).", "phonopy, phonon dispersion from given force constants (8 atoms): 1 s on 1 vCPU (Intel Xeon).", "Together these used 7.3 vCPU-hours."]}}